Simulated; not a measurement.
{"formula": "LaTaON2", "space_group": "Fmmm", "property": "orbital make-up of the electronic states", "method": {"name": "r²SCAN, with Löwdin's projections of the states", "program": "our DFT code", "known_error": "In our tests on 61 crystals, our DFT code and VASP agreed within 0.05 eV on a centre and 1 point on a share nine times in ten, but another choice of orbitals often changes a share by 10 to 60% of itself, and typically moves a centre by 0.1 eV, or by 0.3 for an early metal's d and 0.7 for a metal's p."}, "notes": ["Our DFT code projects the states on free atoms' orbitals, made orthogonal by Löwdin's method, and our own script averages over energy, so counts and shares are approximate.", "A shell's centre is the mean energy of the middle 80% of its filled states, over all its element's atoms, and its marks are the means around their 10% and 90% points. Its count includes its share of the bonds, so a formally empty shell has one too.", "What a shell has below the lowest energy that is counted, as in the 2s bands of N, O and F, is left out, so its count can be short.", "Energies are from the valence-band top, and states are counted down to −12 eV. A shell may have gaps between its marks, so its centre is a mean and needn't be a level. Weight in a distant band can pull a mark far out, and the centre too.", "The shares of the highest filled and the lowest empty state are means over any states that are degenerate with them. Those within 0.3 eV can differ, since a flatter band nearby can outweigh that state.", "The rest of the states lies in shells that aren't named, such as most elements' outer s, or in no orbital, as between the atoms. Most metals' empty p shells aren't projected on, so their neighbours' counts and shares take in part of that weight.", "The d shell of La is wide enough to take in part of the neighbours' states, so its weight in the filled states can be too high.", "The f shell of La is empty in the free atom, so its count is mixed in from other states, and its weight in the filled states depends much on the projection.", "r²SCAN puts the empty f levels of La too low, so their share of the lowest empty states can be too high.", "These states are calculated without spin–orbit coupling, which would split Ta 5d."], "values": {"filled_shells": {"La 5d": {"electrons_per_atom": 1.2, "centre_eV": -3.29, "lower_mark_eV": -5.5, "upper_mark_eV": -1.1}, "La 4f": {"electrons_per_atom": 0.2, "centre_eV": -2.06, "lower_mark_eV": -4.7, "upper_mark_eV": -0.6}, "Ta 5d": {"electrons_per_atom": 2.5, "centre_eV": -4.13, "lower_mark_eV": -6.1, "upper_mark_eV": -1.8}, "O 2p": {"electrons_per_atom": 4.8, "centre_eV": -4.78, "lower_mark_eV": -6.5, "upper_mark_eV": -2.2}, "N 2p": {"electrons_per_atom": 4.1, "centre_eV": -2.41, "lower_mark_eV": -4.8, "upper_mark_eV": -0.7}}, "shares_within_0.3_eV_of_the_valence_band_top_percent": {"N 2p": 82, "La 5d": 9, "Ta 5d": 3, "La 4f": 3, "O 2p": 1, "the rest": 2}, "shares_within_0.3_eV_of_the_conduction_band_bottom_percent": {"Ta 5d": 79, "La 4f": 7, "N 2p": 7, "La 5d": 5, "O 2p": 2, "the rest": 1}, "shares_of_the_highest_filled_state_percent": {"N 2p": 89, "O 2p": 4, "La 4f": 2, "La 5d": 2, "the rest": 3}, "shares_of_the_lowest_empty_state_percent": {"Ta 5d": 90, "La 4f": 10, "the rest": 1}}, "structure": {"cell": {"a": 7.91, "b": 8.031, "c": 8.268}, "sites": [["La", "8i", 0, 0, 0.2459], ["Ta", "8e", 0.25, 0.25, 0], ["O", "8h", 0, 0.3103, 0], ["N", "8f", 0.25, 0.25, 0.25], ["N", "8g", 0.1901, 0, 0]], "relaxed_in": "r²SCAN", "starting_structure": "a calculated one from the Materials Project"}, "ground_state": {"method": "r²SCAN", "program": "our DFT code", "energy_above_hull_meV_per_atom": 50, "magnetic_order": "none"}, "notes_on_the_results": {"notes": ["The remaining notes are on the crystal's structure and ground state.", "The crystal's relaxation began in space group C2/m with 10 atoms in the primitive cell, and ended within 0.03 Å of the higher symmetry of space group Fmmm.", "The crystal lies 50 meV per atom above another structure of this formula, one from OQMD in space group P1.", "At its size, the gap in r²SCAN is typically 20 to 40% too narrow, by our tests, and can be under half the real one."]}, "run_times": {"this_property": ["Our DFT code, r²SCAN single point with density of states (10 atoms, 6×6×6 k-mesh, 14×14×14 k-mesh for the density of states): 11 s on 16 vCPUs (AMD EPYC)."]}}